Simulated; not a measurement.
{"formula": "HfCo4In", "space_group": "F-43m", "property": "relaxed structure and formation energy", "method": {"name": "r²SCAN", "program": "dft", "known_error": "On magnetic metals in our tests, it missed measured formation enthalpies by 0.08 eV per atom and volumes by 2% on average. Its competing phases and elements may have used any of our builds. Put on one zero, their energies agreed within 0.13 meV per atom in nine of ten, but about one magnetic run in fifty ended in another state."}, "notes": ["A learned potential took the relaxation's first steps, and DFT finished it. No distortion of lower symmetry was looked for, except any that an order of spins or orbitals brings, so the crystal may be unstable against one.", "The values with spin–orbit coupling rest on a further run, with no atom moved and the spins started along c. All the others leave it out.", "The hull is built from a list of measured and predicted phases of these elements, in the same method. Most of those were relaxed by a learned potential and then loosely by DFT, which in a few left the potential's cell as it was.", "In our tests the cohesive energies of 22 transition metals missed by 0.4 eV per atom on average, and a compound carries its elements' errors in proportion.", "The states at the Fermi level are averaged over about 0.1 eV.", "The formation energy is relative to hcp Hf, ferromagnetic fcc Co (lower in r²SCAN than its usual form) and tetragonal In.", "Our list of phases has no other structure of this formula, so none was compared.", "r²SCAN puts the magnetic metals Cr, Fe and Co too low in energy beside many of their compounds, so one that has been made can seem unstable, most of all where that element is among its competing phases. In our tests, the formation energies of CoSb, Co₂P, Zr₂Co, HfCo₂, FeGe, FeSi and Cr₃Si lay about 0.1 to 0.2 eV per atom above measured ones, but those of Pt's alloys with Cr or Fe (CrPt₃, FePt, FePt₃ and Fe₃Pt) lay about as far below.", "r²SCAN can give a metal moments that are too large, or that the real one lacks, and can choose the wrong order."], "values": {"formation_energy_eV_per_atom": -0.163, "energy_above_hull_meV_per_atom": 39, "cohesive_energy_eV_per_atom": 4.77, "band_gap_eV": 0.0, "states_at_fermi_level_per_eV_per_atom": 1.4, "unenhanced_sommerfeld_coefficient_mJ_per_K2_per_mol_of_atoms": 3.29, "density_g_per_cm3": 10.62, "volume_Å3_per_atom": 13.78, "magnetic_order": "ferromagnetic", "kind_of_order_is_decided_in_this_method": true, "net_moment_μB_per_formula_unit": 6.4, "formation_energy_with_spin_orbit_eV_per_atom": -0.165, "band_gap_with_spin_orbit_eV": 0.0, "states_at_fermi_level_with_spin_orbit_per_eV_per_atom": 1.34, "dimensions_of_bonding": 3, "is_polar": false, "nearest_neighbours_Å": {"Co–Co": 2.42, "Hf–Co": 2.86, "Co–In": 2.87}, "neighbours": {"Hf": "12 Co at 2.86 Å and 4 In at 2.99 Å", "Co": "6 Co (3 at 2.42 and 3 at 2.47 Å), 3 Hf at 2.86 Å and 3 In at 2.87 Å [icosahedron]", "In": "12 Co at 2.87 Å and 4 Hf at 2.99 Å"}, "lowest_mixture_of_other_formulas": [{"formula": "Co2HfIn", "space_group": "Fm-3m", "share_of_atoms": 0.667, "formation_energy_eV_per_atom": -0.302, "structure_is_from": "the Materials Project"}, {"formula": "Co", "share_of_atoms": 0.333}], "energy_above_that_mixture_meV_per_atom": 39}, "structure": {"cell": {"a": 6.916}, "sites": [["Hf", "4a", 0, 0, 0], ["Co", "16e", 0.6262, 0.6262, 0.6262], ["In", "4c", 0.25, 0.25, 0.25]], "relaxed_in": "r²SCAN", "before_relaxation": {"source": "a calculated one from the Alexandria database", "space_group": "F-43m", "cell": {"a": 6.88}, "sites": [["Hf", "4a", 0, 0, 0], ["Co", "16e", 0.6248, 0.6248, 0.6248], ["In", "4c", 0.25, 0.25, 0.25]]}}, "notes_on_the_results": {"notes": ["The relaxed crystal is itself among the listed phases, one from Alexandria."]}, "run_times": {"relaxation_and_ground_state": ["The learned potential PET-OMat, first guess at the structure, which DFT may not use (6 atoms): 11 s on 4 vCPUs (AMD EPYC).", "r²SCAN single point, 2 runs (6 atoms, spin-polarised): 15 s (5×5×5 k-mesh) and 25 s (8×8×8 k-mesh, light settings) on 4 vCPUs (AMD EPYC).", "r²SCAN relaxation (6 atoms, 8×8×8 k-mesh, spin-polarised, 7 steps): 21 s on 4 vCPUs (AMD EPYC).", "r²SCAN relaxation, 4 runs (spin-polarised): from 12 s (6 atoms, 8×8×8 k-mesh, 2 steps) to 26 s (12 atoms, 256 k-points, 9 steps) on 16 vCPUs (AMD EPYC), summing to 80 s.", "r²SCAN single point, 9 runs: from 6 s (6 atoms, 8×8×8 k-mesh, light settings) to 41 s (12 atoms, 256 k-points, spin-polarised, light settings) on 4 vCPUs (AMD EPYC), summing to 3.4 min.", "r²SCAN single point, 2 runs (12 atoms, 500 k-points, spin-polarised): 14 to 17 s each on 16 vCPUs (AMD EPYC).", "r²SCAN single point with band energies (6 atoms, 10×10×10 k-mesh, bands at 108 k-points, spin-polarised): 33 s on 4 vCPUs (AMD EPYC).", "r²SCAN single point with density of states (6 atoms, 6×6×6 k-mesh, 12×12×12 k-mesh for the density of states, spin-polarised): 18 s on 4 vCPUs (AMD EPYC).", "r²SCAN+SOC single point with density of states (6 atoms, 6×6×6 k-mesh, 12×12×12 k-mesh for the density of states): 28 s on 16 vCPUs (AMD EPYC).", "Together these used 59 vCPU-minutes."]}}